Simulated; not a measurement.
{"formula": "C20H20Cl2MnN4O2", "space_group": "P-1", "property": "magnetic ground state among collinear orders", "method": {"name": "r²SCAN+rVV10", "program": "dft", "known_error": "On insulators without a U in our tests, it told rightly whether a magnet has a net moment or is an antiferromagnet in 124 of 135, missed measured ordered moments by 0.4 μB on average, and gave an order to 9 of 22 that really have none. Its competing phases and elements may have used any of our builds. Put on one zero, their energies agreed within 0.13 meV per atom in nine of ten, but about one magnetic run in fifty ended in another state."}, "notes": ["The moments are spins alone, and a site's is that within a sphere whose radius is about 0.4 of its atom's shortest bond.", "Without a U, the gap in r²SCAN+rVV10 of a compound with moments on an open d shell can be several times too narrow."], "caution": "Some of these results are doubtful; see the notes after them.", "values": {"magnetic_order": "antiferromagnetic", "kind_of_order_is_decided_in_this_method": true, "net_moment_μB_per_formula_unit": 0.0, "site_moments_μB": {"Mn": [4.24, -4.24], "Cl": [0.03, -0.03]}, "list_of_orders": [{"order": "the ground state's order (spins opposed in all of the Mn–Mn pairs at 6.65 Å, all at 8.47 Å and none at 8.89 Å)", "energy_meV_per_magnetic_atom": -1.1}, {"order": "spins opposed in all of the Mn–Mn pairs at 6.65 Å, none at 8.47 Å and all at 8.89 Å", "energy_meV_per_magnetic_atom": -1.1}, {"order": "spins opposed in all of the Mn–Mn pairs at 6.65 Å, all at 8.47 Å and all at 8.89 Å", "energy_meV_per_magnetic_atom": -1.1}, {"order": "spins opposed in all of the Mn–Mn pairs at 6.65 Å, none at 8.47 Å and none at 8.89 Å", "energy_meV_per_magnetic_atom": -1.0}, {"order": "parallel spins", "energy_meV_per_magnetic_atom": 0}]}, "structure": {"cell": {"a": 6.654, "b": 8.466, "c": 8.891, "alpha": 83.54, "beta": 75.66, "gamma": 79.24}, "sites": [["N", "2i", 0.0855, 0.8323, 0.8106], ["N", "2i", 0.2703, 0.5634, 0.3043], ["H", "2i", 0.0706, 0.6352, 0.9675], ["H", "2i", 0.1102, 1.0141, 0.6363], ["H", "2i", 0.1787, 0.4346, 0.7708], ["H", "2i", 0.2098, 0.8316, 0.421], ["H", "2i", 0.2191, 0.752, 0.2051], ["H", "2i", 0.2961, 0.2853, 0.6046], ["H", "2i", 0.3548, 0.8793, 0.1146], ["H", "2i", 0.3344, 0.5195, 0.0738], ["H", "2i", 0.3994, 0.1029, 0.3897], ["H", "2i", 0.421, 0.2212, 0.1167], ["Mn", "1a", 0, 0, 0], ["C", "2i", 0.1057, 0.6734, 0.8445], ["C", "2i", 0.1236, 0.8845, 0.66], ["C", "2i", 0.1636, 0.5616, 0.7328], ["C", "2i", 0.179, 0.7821, 0.5405], ["C", "2i", 0.1996, 0.6153, 0.5755], ["C", "2i", 0.2591, 0.5011, 0.4518], ["C", "2i", 0.3033, 0.335, 0.486], ["C", "2i", 0.3282, 0.4631, 0.1904], ["C", "2i", 0.3622, 0.2323, 0.3659], ["C", "2i", 0.3768, 0.2967, 0.2141], ["O", "2i", 0.2159, 0.8495, 0.1314], ["Cl", "2i", 0.3093, 0.1348, 0.8639]], "relaxed_in": "r²SCAN+rVV10", "starting_structure": "a measured one from the Crystallography Open Database"}, "ground_state": {"method": "r²SCAN+rVV10", "program": "dft", "energy_above_hull_meV_per_atom": 184}, "notes_on_the_results": {"notes": ["By their coarse meshes of k-points, the list's energies can be several meV off.", "Its volume ends 6% smaller than in the measured structure from which it began. The calculation leaves out thermal and zero-point expansion.", "Spins are opposed in all of the Mn–Mn pairs at 6.65 Å and in all at 8.47 Å. The spins form alternating (110) layers, 5.5 Å apart. With its spins parallel, the net moment is 5.00 μB per formula unit, which counts the spin outside the spheres too.", "This is the lowest state found from eight collinear starts. The list's distances and energies, per Mn, are from rougher runs with fewer k-points, on the structure relaxed from parallel spins. With the full k-points, and relaxed only where that promised a gain, this state lies 1.0 meV per Mn below parallel spins. Relaxing this order promised next to no gain, so its structure is the one to which the parallel start relaxed. The list leaves out further states, from −0.1 up.", "Holding a net 1 μB per Mn in place of 5 costs 2.0 eV with no atom moved, so that wasn't relaxed. Holding a net 3 μB per Mn in place of 5 costs 1.5 eV with no atom moved, so that wasn't relaxed."]}}